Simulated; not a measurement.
{"material": "amorphous Hf₇₇Si₂₃ oxide", "family": "amorphous high-κ oxides", "design": {"base": "Hf", "second": "Si", "second_percent": 23, "third": null, "third_percent": 0, "fourth": null, "fourth_percent": 0, "nitrogen": 0}, "nominal_atomic_percent": {"Hf": 25.67, "O": 66.67, "Si": 7.67}, "method": "One cell of this glass, which learned potentials quenched from the melt and DFT then relaxed. One cell's values scatter about the glass's. Springs kept the hot anions from pairing. So fast a quench leaves more disorder than a real glass has, and the composition may really crystallise or unmix. VASP then calculated the cells in r²SCAN+rVV10 at one k-point, without spin. A cell counts as relaxed if no force is over 0.15 eV/Å. A learned potential proposes how the ions follow a strain or a field, and directions in which it slides are pinned. That can leave one cell's modulus a fifth too high. The moduli are Voigt's averages, an upper bound. Neighbours are counted within 1.32 times the cation's usual distance to its three nearest anions, and their means are over the cations. The mean bond length averages each kind of bond's median. The formation energy is from the elements' crystals and molecules, whose runs had their own cutoff and k-meshes, with no correction. The electrons' responses are plain r²SCAN's. The spectrum is of independent electrons on a finer mesh, with the empty bands raised by HSE06's shift. Tauc's line is fitted where α is 30,000 to 200,000 per cm, and no gap is given where it ends well below the cells' lowest transitions. The index is at 633 nm, from ε∞ in a finite field, with that spectrum's dispersion.", "check_against_measurements": {"summary": "Against measurements on dense films and bulk glasses of oxides and oxynitrides, this method's mean error, and its root-mean-square error in a change, were: density 1% low and 5% (45 cases); Young's modulus 18% low and 21% (29 cases); index 1% high and 3% (34 cases); dielectric constant κ 3% low and 37% (76 cases); Tauc gap 13% low and 23% (31 cases, and 1 with no value). Over amorphous materials of all sorts, they were 1% high and 2% for 50 bond lengths, and 1% high and 13% for 53 coordination numbers. No formation energy or thermal conductivity was compared.", "properties": {"density": {"bar": "met", "least_change_taken_as_resolved": "12%"}, "Young's modulus": {"bar": "missed, with an error in a change of 21% (23% among films), against a bar of 11% and 64% for predicting no change", "least_change_taken_as_resolved": "26%"}, "refractive index": {"bar": "missed, with an error in a change of 4.1% among films, against a bar of 3.5% and 19% for predicting no change", "least_change_taken_as_resolved": "7%"}, "dielectric constant κ": {"bar": "missed, with an error in a change of 37% (45% among films), against a bar of 15% and 90% for predicting no change", "least_change_taken_as_resolved": "57%"}, "Tauc gap": {"bar": "missed, with an error in a change of 23%, against a bar of 9% and 39% for predicting no change", "least_change_taken_as_resolved": "26%"}, "mean bond length": {"bar": "missed, with an error in a change of 2.7% among films, against a bar of 2% and 22% for predicting no change", "least_change_taken_as_resolved": "4%"}, "mean coordination number": {"bar": "missed, with an error in a change of 13% (15% among films), against a bar of 10% and 69% for predicting no change", "least_change_taken_as_resolved": "17%"}}}, "atoms_in_the_cell": {"Hf": 26, "O": 68, "Si": 8}, "density_g_per_cm3": 7.756, "youngs_modulus_gpa": 147.429, "mean_coordination": 5.853, "mean_bond_length_angstrom": 2.037, "formation_energy_ev_per_atom": -3.535, "bulk_modulus_gpa": 111.211, "shear_modulus_gpa": 57.632, "failures": [], "structure_from_the_learned_potential": {"cubic_cell_side_angstrom": 10.863, "positions_angstrom": {"Hf": [[10.342, 7.772, 8.733], [9.548, 7.701, 4.979], [9.181, 10.197, 1.846], [3.227, 5.047, 9.962], [2.242, 5.844, 6.99], [8.744, 7.013, 1.901], [9.568, 4.779, 7.003], [1.352, 8.841, 6.194], [3.801, 8.238, 9.188], [1.331, 2.907, 0.935], [8.99, 4.939, 10.345], [0.614, 5.011, 4.153], [10.382, 2.05, 4.089], [1.407, 10.188, 3.102], [2.633, 0.517, 8.021], [0.716, 10.316, 10.601], [7.042, 8.759, 10.323], [1.305, 6.897, 1.002], [9.732, 10.763, 7.402], [4.591, 3.13, 1.513], [6.426, 8.65, 3.694], [5.667, 6.725, 1.42], [8.01, 1.514, 10.539], [7.087, 7.912, 7.128], [6.171, 0.275, 7.846], [6.276, 4.359, 7.547]], "O": [[8.778, 8.615, 0.56], [10.171, 3.792, 5.111], [6.664, 1.371, 6.219], [7.848, 10.126, 7.327], [6.549, 10.649, 3.692], [1.294, 7.5, 7.758], [2.238, 4.305, 5.461], [5.366, 7.609, 10.419], [2.616, 2.241, 7.111], [8.179, 3.36, 0.276], [2.26, 8.328, 2.549], [4.393, 1.125, 8.998], [7.022, 6.622, 2.966], [2.975, 7.03, 10.734], [6.635, 2.161, 8.749], [0.238, 3.404, 2.709], [5.266, 8.765, 5.449], [8.711, 8.645, 3.171], [1.294, 0.915, 1.152], [3.246, 0.287, 2.85], [7.725, 0.859, 1.712], [1.073, 1.289, 9.248], [0.285, 6.022, 5.929], [3.711, 6.473, 8.299], [2.072, 5.958, 2.972], [10.217, 0.226, 3.296], [6.376, 8.721, 1.567], [1.714, 4.973, 0.509], [9.383, 1.385, 5.932], [2.657, 7.202, 5.195], [4.703, 5.014, 1.025], [2.552, 9.916, 9.655], [8.049, 2.061, 4.007], [5.734, 2.106, 0.224], [4.541, 7.284, 3.147], [0.983, 10.702, 6.918], [10.197, 6.065, 0.846], [4.586, 3.989, 6.511], [9.688, 0.452, 0.249], [7.677, 8.412, 5.267], [0.263, 9.422, 1.569], [7.532, 6.177, 0.437], [2.844, 2.886, 2.537], [4.971, 3.974, 9.204], [8.685, 6.554, 6.478], [5.738, 2.292, 2.885], [10.309, 9.854, 9.073], [10.204, 5.781, 8.812], [10.723, 3.283, 7.688], [2.031, 4.625, 8.487], [4.441, 0.182, 6.67], [9.331, 1.494, 8.808], [8.06, 4.6, 8.571], [2.767, 9.809, 4.937], [10.007, 6.323, 3.506], [8.188, 7.864, 8.868], [6.951, 10.695, 9.907], [5.659, 9.032, 8.367], [0.367, 8.852, 4.441], [10.683, 3.276, 10.374], [3.209, 2.994, 10.808], [1.404, 1.35, 4.23], [3.826, 2.191, 4.799], [7.816, 3.671, 6.232], [6.117, 6.234, 7.215], [0.602, 8.075, 10.37], [3.209, 9.094, 7.269], [10.127, 8.755, 6.752]], "Si": [[6.902, 1.226, 3.078], [10.731, 2.394, 8.996], [2.913, 1.638, 3.616], [4.042, 9.658, 5.936], [7.922, 2.138, 5.679], [2.956, 7.232, 3.575], [3.323, 3.149, 5.999], [5.199, 2.391, 9.589]]}}, "structure_relaxed_by_dft": {"cubic_cell_side_angstrom": 10.842, "positions_angstrom": {"Hf": [[10.323, 7.755, 8.714], [9.539, 7.684, 4.956], [9.143, 10.177, 1.845], [3.223, 5.043, 9.955], [2.258, 5.822, 6.99], [8.732, 7.006, 1.886], [9.544, 4.776, 6.978], [1.351, 8.808, 6.179], [3.786, 8.224, 9.174], [1.33, 2.89, 0.932], [8.972, 4.931, 10.319], [0.613, 5.001, 4.139], [10.366, 2.048, 4.085], [1.398, 10.181, 3.084], [2.625, 0.501, 8.012], [0.7, 10.28, 10.586], [7.024, 8.743, 10.294], [1.299, 6.883, 1.006], [9.715, 10.741, 7.388], [4.58, 3.12, 1.506], [6.425, 8.624, 3.689], [5.663, 6.709, 1.409], [7.996, 1.517, 10.522], [7.079, 7.908, 7.105], [6.155, 0.272, 7.836], [6.255, 4.36, 7.536]], "O": [[8.767, 8.603, 0.541], [10.13, 3.801, 5.094], [6.651, 1.361, 6.205], [7.833, 10.096, 7.315], [6.559, 10.626, 3.685], [1.309, 7.481, 7.759], [2.209, 4.288, 5.447], [5.344, 7.599, 10.404], [2.599, 2.231, 7.107], [8.161, 3.363, 0.295], [2.245, 8.309, 2.544], [4.378, 1.122, 8.986], [7.019, 6.622, 2.966], [2.96, 7.023, 10.719], [6.623, 2.166, 8.725], [0.246, 3.394, 2.705], [5.268, 8.75, 5.449], [8.715, 8.625, 3.162], [1.298, 0.89, 1.174], [3.263, 0.279, 2.845], [7.703, 0.867, 1.7], [1.067, 1.281, 9.237], [0.288, 6.027, 5.911], [3.715, 6.449, 8.297], [2.082, 5.935, 2.965], [10.195, 0.233, 3.286], [6.397, 8.702, 1.558], [1.712, 4.952, 0.522], [9.366, 1.383, 5.925], [2.66, 7.187, 5.188], [4.693, 5.006, 1.014], [2.548, 9.896, 9.636], [8.035, 2.068, 3.994], [5.735, 2.103, 0.222], [4.54, 7.283, 3.136], [0.975, 10.672, 6.91], [10.176, 6.054, 0.821], [4.532, 4.024, 6.523], [9.681, 0.453, 0.253], [7.68, 8.41, 5.25], [0.241, 9.386, 1.571], [7.51, 6.166, 0.431], [2.836, 2.875, 2.531], [4.958, 3.973, 9.195], [8.66, 6.546, 6.461], [5.715, 2.293, 2.892], [10.279, 9.829, 9.056], [10.188, 5.764, 8.789], [10.699, 3.277, 7.658], [2.017, 4.609, 8.483], [4.425, 0.184, 6.662], [9.308, 1.493, 8.785], [8.034, 4.596, 8.552], [2.759, 9.79, 4.921], [10.004, 6.314, 3.476], [8.175, 7.84, 8.849], [6.948, 10.682, 9.88], [5.65, 9.014, 8.363], [0.359, 8.849, 4.427], [10.657, 3.273, 10.352], [3.204, 2.978, 10.787], [1.409, 1.347, 4.221], [3.827, 2.196, 4.801], [7.789, 3.672, 6.219], [6.098, 6.233, 7.208], [0.601, 8.063, 10.352], [3.204, 9.065, 7.248], [10.113, 8.725, 6.739]], "Si": [[6.888, 1.23, 3.073], [10.711, 2.392, 8.972], [2.925, 1.628, 3.615], [4.036, 9.643, 5.917], [7.907, 2.138, 5.667], [2.957, 7.216, 3.566], [3.297, 3.144, 5.998], [5.188, 2.387, 9.571]]}}, "run_times": ["melt and quench on the learned potential PET-MAD-S 1.6 (with VASP's single points, to correct its pressure), 6 runs (99 to 102 atoms): 5,504 to 9,120 s each on 4 vCPUs (AMD EPYC, Intel Xeon).", "r²SCAN+rVV10 relaxation in VASP, 6 runs (99 to 102 atoms): 372 to 850 s each on 16 vCPUs (AMD EPYC).", "r²SCAN response to a field in VASP, 4 runs (99 to 102 atoms): 1,213 to 2,368 s each on 16 vCPUs (AMD EPYC, Intel Xeon).", "r²SCAN+rVV10 force constants in VASP, 4 runs (99 to 102 atoms): 587 to 703 s each on 16 vCPUs (AMD EPYC, Intel Xeon).", "r²SCAN+rVV10 elastic constants in VASP, 6 runs (99 to 102 atoms): 792 to 1,336 s each on 16 vCPUs (AMD EPYC, Intel Xeon).", "HSE06 levels in VASP, 4 runs (99 to 102 atoms): 244 to 331 s each on 16 vCPUs (AMD EPYC, Intel Xeon).", "r²SCAN optical spectrum in VASP, 4 runs (99 to 102 atoms): 431 to 1,361 s each on 16 vCPUs (AMD EPYC, Intel Xeon)."]}